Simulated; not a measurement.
{"formula": "Cu2MgV2O8", "space_group": "C2/m", "property": "band gap", "method": {"name": "HSE06, without phonons or spin–orbit coupling", "program": "dft", "known_error": "In our tests on nine magnetic oxides of copper, HSE06's gap was always wider than the measured one, by 1.4 eV on average."}, "notes": ["Whether the gap is direct is judged in the zone of the magnetic cell, which is twice as large as the crystal's primitive cell and folds its bands.", "Excitations within a partly filled d shell can absorb light far below this gap.", "The remaining notes are on the crystal's structure and ground state.", "r²SCAN can choose the wrong magnetic order, or give one to a crystal that really has none."], "caution": "The crystal's structure or ground state is in some doubt; see the notes after the results.", "structure": {"cell": {"a": 10.269, "b": 5.799, "c": 5.575, "beta": 118.81}, "sites": [["Cu", "4e", 0.25, 0.25, 0], ["Mg", "2c", 0, 0, 0.5], ["V", "4i", 0.3644, 0, 0.6112], ["O", "4i", 0.2348, 0, 0.7542], ["O", "4i", 0.2681, 0, 0.2522], ["O", "8j", 0.0289, 0.2669, 0.2834]], "relaxed_in": "r²SCAN", "starting_structure": "a calculated one from the Materials Project"}, "values": {"band_gap_eV": 3.66, "gap_type": "indirect", "least_direct_gap_eV": 3.77, "sizes_of_the_largest_moments_within_atomic_spheres_μB": {"Cu": 0.76, "O": 0.1}}, "ground_state": {"method": "r²SCAN", "program": "dft", "energy_above_hull_meV_per_atom": 27, "band_gap_eV": 1.38, "magnetic_order": "antiferromagnetic"}, "notes_on_the_results": {"notes": ["The remaining notes are on the crystal's structure and ground state.", "The crystal's relaxation moved far from the starting structure.", "Another structure of this formula, a measured one (COD 2002785) in space group P2_1/c, lies 25 meV per atom below the crystal."]}, "run_times": {"this_property": ["HSE06 single point with band energies (26 atoms, 24 k-points, bands at 4 k-points, spin-polarised): 1.9 min on 16 vCPUs (AMD EPYC)."]}}